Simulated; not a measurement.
{"formula": "Ba2Ge3", "space_group": "Cmcm", "property": "Bader charges", "method": {"name": "r²SCAN, with Bader's analysis of the density", "program": "our DFT code", "known_error": "In our tests on over 100 crystals, our DFT code's and VASP's mean charges of an element differed by 0.01 e in the median, and by about 0.3 e at most, in perchlorates, where our DFT code's match a calculation with all the electrons."}, "notes": ["Sites are numbered by element in the order of the structure's list, and are given only where an element's atoms differ by 0.05 e or more.", "A Bader charge is not an oxidation state: in a salt it's usually smaller, and in an alloy it also counts how the atoms share the space.", "Our own script averages the atoms' charges, and gives any maximum of the density on a bond between two like atoms of a non-metal or metalloid to those atoms.", "Electrons between the atoms, as in an electride, count as an atom's unless the density has a maximum there."], "caution": "The crystal's structure or ground state is in some doubt; see the notes after the results.", "values": {"mean_charges_e": {"Ba": 1.17, "Ge": -0.78}, "charges_of_unlike_sites_e": {"Ba1": 1.22, "Ba2": 1.12, "Ge1": -0.72, "Ge2": -0.6, "Ge3": -1.02}, "mean_basin_volumes_Å3": {"Ba": 30.0, "Ge": 30.1}}, "structure": {"cell": {"a": 5.026, "b": 27.393, "c": 4.366}, "sites": [["Ba", "4c", 0, 0.0707, 0.25], ["Ba", "4c", 0, 0.7995, 0.25], ["Ge", "4c", 0, 0.3831, 0.25], ["Ge", "4c", 0, 0.4771, 0.25], ["Ge", "4c", 0, 0.6694, 0.25]], "relaxed_in": "r²SCAN", "starting_structure": "a calculated one from the Alexandria database"}, "ground_state": {"method": "r²SCAN", "program": "our DFT code", "energy_above_hull_meV_per_atom": 64, "magnetic_order": "none"}, "notes_on_the_results": {"notes": ["The remaining notes are on the crystal's structure and ground state.", "Learned potentials relaxed some other structures of this formula and put them higher, and DFT didn't calculate them, so one may still be lower."]}, "run_times": {"this_property": ["Our DFT code, r²SCAN single point with Bader charges (10 atoms, 288 k-points): 43 s on 4 vCPUs (AMD EPYC)."]}}